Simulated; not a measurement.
{"step": "CH3Br* → CH3* + Br*", "face": "C54-TiSi₂(111)", "about": "Part of a network of reactions for the thermal atomic layer deposition of TiSi2 on itself. The slab was cut from the crystal at rev-vdW-DF2's lattice (a = 4.805, b = 8.267, c = 8.541 Å), and is 6.9 Å thick, with its lowest 42% of atoms held and Si outermost. In rev-vdW-DF2 it had the lowest surface energy of 26 endings of 9 low-index faces that aren't polar, each in its smallest cell, at chemical potentials midway between those of the film's equilibria with its two neighbouring solids. In rev-vdW-DF2's tests of this slab with Cl, CO and an adatom, a finer k-mesh than the energies' moved an energy of adsorption by up to 0.01 eV (1.1%), a wider cell (where the site was the same) by 0.006 eV (0.5%), and more held layers by 0.04 eV (3.5%), where the percentages are of those energies' mean size. The film is taken to be this form of the crystal, though it may grow in another, or be amorphous.", "method": "Plane-wave PAW DFT in our DFT code. rev-vdW-DF2 made the structures and vibrations, from starts that learned potentials proposed, and r²SCAN+rVV10, optB88-vdW and RPBE are single points on those structures. optB88-vdW is close kin to rev-vdW-DF2, so their agreement shows little, and RPBE has no dispersion, so it binds large fragments too weakly. A star marks what is adsorbed. Each fragment is alone in its cell on a clean face, where a film that grows is crowded and rough. Energies are electronic, with no zero-point energy unless they say so. The slab is Ti24Si48, with its lowest 30 atoms held, in a cell of 1.36 nm² by 25 Å, with a dipole correction. Its k-mesh is 2×2 shifted for structures and 3×3 for energies, which are extrapolated from a Gaussian smearing of 0.2 eV. Each energy had a search for lower electronic states. rev-vdW-DF2's also tested for a magnet, and the other methods have spin only where it found one. Wavenumbers are with the slab held still, so by the reduced mass the stretch of a bond to one of its atoms is too low, by up to about half where that atom is much the lighter. Reactants and products are each at their lowest found, and apart, from runs that aren't among those timed here. Free molecules and solids were relaxed in rev-vdW-DF2 too, in cells and meshes of their own, and each method has one cutoff for them and the slab. Atoms count as bonded within 1.22 times the sum of their covalent radii plus 0.1 Å, and hollows of different stacking aren't told apart.", "search": "The learned potential PET-MAD began 18 scans and 40 guesses with the bonds half made, and refined the lowest, which it also tried at 24 other places. Another learned potential climbed from 32 copies of the lowest tops. DFT tried 4 of the lowest paths, and a lower one may exist. Moves between sites and conformers are taken to be faster than the step. One calculator jumped between all these structures, which is the likely cause of any warning on its trajectory's energy.", "known_errors": ["Against 15 barriers of small molecules on Ru, Rh, Ir and NiAl, derived from measurements (three are those of functionals that match molecular beams, one of them RPBE), the mean absolute error was 0.41 eV (46% of the mean size) in rev-vdW-DF2, 0.50 (55%) in r²SCAN+rVV10, 0.35 (39%) in optB88-vdW and 0.16 (18%) in RPBE. On average rev-vdW-DF2 put the 7 from the gas 0.56 eV (77%) too low, the 5 splittings on the surface 0.29 eV (31%) too low and the 3 recombinations 0.28 eV (22%) too high. In rev-vdW-DF2, 29 differences between them of over 0.2 eV (0.87 on average) were 58% off, and 86% had the right sign. So rev-vdW-DF2 missed our pass mark (0.2 eV and 25%, with differences under 50% off and 85% right in sign). RPBE met it. Trends between faces are barely tested. No measured case had a halogen, a precursor or a large ligand, or was on Mo or a silicide.", "A random 162 steps were searched again on PET-MAD alone, about three times as hard and from another seed. In rev-vdW-DF2 its top was over 0.1 eV lower (about 14% of a typical barrier) in 24, and that much higher in 11. Only 10 of the lower ones were converged saddles that lead to the products, and those were at most 0.5 eV lower.", "As a test of the program alone, VASP made r²SCAN+rVV10 single points on the same structures for 1099 steps of smaller fragments without spin. Its barriers differed from our DFT code's by a mean 0.004 eV (0.6% of their mean size), and by at most 0.03."], "outcome": "The top is a saddle that was converged on DFT's forces, with a negative curvature along its mode. DFT relaxations from its two sides gave the structures before and after it. Those could stop at 0.05 eV/Å, so either may be a shelf and no true minimum.", "top_above_the_reactants_eV": {"rev-vdW-DF2": 0.74, "r²SCAN+rVV10": 0.9, "optB88-vdW": 0.75, "RPBE": 0.76, "range": "0.16 eV, 20% of their mean size (0.16 eV without RPBE)"}, "top_above_the_free_molecule_eV": {"rev-vdW-DF2": 0.34, "r²SCAN+rVV10": 0.48, "optB88-vdW": 0.32, "RPBE": 0.95, "range": "0.63 eV, 121% of their mean size (0.16 eV without RPBE)", "signs": "agree"}, "reaction_energy_eV": {"rev-vdW-DF2": -1.26, "r²SCAN+rVV10": -1.37, "optB88-vdW": -1.22, "RPBE": -1.2, "range": "0.17 eV, 13% of their mean size (0.15 eV without RPBE)", "signs": "agree"}, "rates": {"about": "By transition-state theory, at kT/h over the highest in free energy of the top and the two sides, with no tunnelling, diffusion or count of equivalent paths. Where two fragments meet, a constant is per site, and is to be multiplied by both coverages. The adsorbate's atoms vibrate harmonically on a rigid slab, with imaginary modes and those under 50 cm⁻¹ raised to that, which understates the entropy of what is loosely bound.", "°C": [200, 300, 400], "forward": {"rev-vdW-DF2_zero_point_change_to_the_top_eV": -0.08, "rev-vdW-DF2_prefactor_over_the_top_at_300_°C_per_s": "3.5e+12", "log10_rate_constant_per_s": {"rev-vdW-DF2": [5.4, 6.7, 7.6], "r²SCAN+rVV10": [3.7, 5.3, 6.4], "optB88-vdW": [5.3, 6.7, 7.6], "RPBE": [5.2, 6.6, 7.5], "range": [1.7, 1.4, 1.2], "range_without_RPBE": [1.7, 1.4, 1.2]}}, "backward": {"rev-vdW-DF2_zero_point_change_to_the_top_eV": -0.04, "rev-vdW-DF2_prefactor_over_the_top_at_300_°C_per_s": "2.0e+13", "log10_rate_constant_per_s": {"rev-vdW-DF2": [-7.7, -3.9, -1.3], "r²SCAN+rVV10": [-10.6, -6.4, -3.4], "optB88-vdW": [-7.4, -3.7, -1.1], "RPBE": [-7.2, -3.6, -1.0], "range": [3.4, 2.8, 2.4], "range_without_RPBE": [3.2, 2.7, 2.3]}}, "from_the_gas": {"about": "Of an ideal gas that is trapped at every collision, and then either leaves or takes this step, on 15 sites a nm².", "collisions_per_site_and_s_at_10_Pa": [8300.0, 7500.0, 6900.0], "log10_chance_per_collision": {"rev-vdW-DF2": [-6.0, -5.3, -4.7], "r²SCAN+rVV10": [-7.5, -6.5, -5.7], "optB88-vdW": [-5.8, -5.1, -4.6], "RPBE": [-12.5, -10.7, -9.3], "range": [6.7, 5.6, 4.7], "range_without_RPBE": [1.7, 1.4, 1.1]}}}, "in_rev-vdW-DF2": {"apart": {"CH3Br*": "Br to 1 Ti", "Br*": "Br to 1 Si and 1 Ti", "CH3*": "C to 1 Si"}, "along_the_path": {"before": {"eV_against_the_top_on_the_structures_mesh": -0.73, "parting_C1–Br5_Å": 1.99, "bonded": "Br to 1 Ti"}, "top": {"eV_against_the_top_on_the_structures_mesh": 0.0, "parting_C1–Br5_Å": 2.59, "bonded": "Br to 1 Si and 1 Ti"}, "after": {"eV_against_the_top_on_the_structures_mesh": -1.99, "parting_C1–Br5_Å": 3.71, "bonded": "C to 1 Si; Br to 1 Si and 1 Ti"}}, "at_the_top": {"bonds_to_the_slab_Å": {"Br5–Ti(s)": [2.63], "Br5–Si(s)": [2.72]}, "own_bonds_Å": {"C1–H2": 1.09, "C1–H3": 1.09, "C1–H4": 1.09}, "bader_charge_e": -0.43, "bader_charges_e": {"C1": -0.17, "H2": 0.04, "H3": 0.04, "H4": 0.04, "Br5": -0.37}, "work_function_eV": {"clean": 4.68, "with_it": 4.61}, "d_band_centre_of_the_bonded_atoms_when_clean_eV": 1.13, "largest_move_of_a_slab_atom_Å": 0.17, "wavenumbers_cm-1": "291i 35 67 77 133 141 198 546 566 939 1359 1390 2991 3130 3140", "structure_Å": "C1 0.00 0.00 2.74; H2 1.02 -0.14 2.38; H3 -0.26 -0.62 3.60; H4 -0.34 1.03 2.82; Br5 -1.65 -1.69 1.68; Ti(s) -1.54 -1.45 -0.93; Si(s) -3.13 -3.26 0.03"}}, "notes": ["In RPBE the reactant lies above the free molecule at this structure, so that method's rates here mean little.", "No barrier was sought between the gas and its adsorbed state."], "run_times": ["a search for a fragment's poses with the learned potential PET-MAD (77 atoms): 192 s on 16 vCPUs (AMD EPYC).", "a search for a step's saddles with the learned potential PET-MAD (77 atoms): 931 s on 16 vCPUs (Intel Xeon).", "rev-vdW-DF2 search for a saddle and its ends in our DFT code, with the learned potential PET-MAD choosing the steps, 2 runs (77 atoms): 686 to 754 s each on 16 vCPUs (AMD EPYC).", "rev-vdW-DF2 relaxation of a slab in our DFT code (72 atoms): 25 s on 16 vCPUs (AMD EPYC).", "rev-vdW-DF2 single point on a slab in our DFT code, with a search for lower electronic states, 3 runs (72 to 77 atoms): 14 to 323 s each on 16 vCPUs (AMD EPYC).", "r²SCAN+rVV10 single point on a slab in our DFT code, with a search for lower electronic states, 2 runs (72 to 77 atoms): 85 to 164 s each on 16 vCPUs (AMD EPYC).", "optB88-vdW single point on a slab in our DFT code, with a search for lower electronic states, 2 runs (72 to 77 atoms): 27 to 56 s each on 16 vCPUs (AMD EPYC).", "RPBE single point on a slab in our DFT code, with a search for lower electronic states, 2 runs (72 to 77 atoms): 19 to 39 s each on 16 vCPUs (AMD EPYC).", "searches for saddles and their ends with a learned potential, and not DFT (77 atoms): 10 s on one shared H100.", "rev-vdW-DF2 force constants of an adsorbate by finite differences in our DFT code (77 atoms): 624 s on 16 vCPUs (AMD EPYC)."]}